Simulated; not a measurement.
{"formula": "Mg6ZnCrO8", "space_group": "P4/mmm", "property": "Bader charges", "method": {"name": "r²SCAN+U (U = 1 eV on Cr), with Bader's analysis of the density", "program": "our DFT code", "known_error": "In our tests on over 100 crystals, our DFT code's and VASP's mean charges of an element differed by 0.01 e in the median, and by about 0.3 e at most, in perchlorates, where our DFT code's match a calculation with all the electrons."}, "notes": ["Sites are numbered by element in the order of the structure's list, and are given only where an element's atoms differ by 0.05 e or more.", "A Bader charge is not an oxidation state: in a salt it's usually smaller, and in an alloy it also counts how the atoms share the space.", "Our own script averages the atoms' charges, and gives any maximum of the density on a bond between two like atoms of a non-metal or metalloid to those atoms.", "Electrons between the atoms, as in an electride, count as an atom's unless the density has a maximum there.", "The remaining notes are on the crystal's structure and ground state.", "r²SCAN+U can choose the wrong magnetic order, or give one to a crystal that really has none."], "caution": "The crystal's structure or ground state is in some doubt; see the notes after the results.", "structure": {"cell": {"a": 4.256, "c": 8.423}, "sites": [["Mg", "1a", 0, 0, 0], ["Mg", "1b", 0, 0, 0.5], ["Mg", "4i", 0, 0.5, 0.2493], ["Zn", "1c", 0.5, 0.5, 0], ["Cr", "1d", 0.5, 0.5, 0.5], ["O", "2e", 0, 0.5, 0.5], ["O", "2f", 0, 0.5, 0], ["O", "2g", 0, 0, 0.2499], ["O", "2h", 0.5, 0.5, 0.2503]], "relaxed_in": "r²SCAN+U (U = 1 eV on Cr)", "starting_structure": "a calculated one from the Materials Project"}, "values": {"mean_charges_e": {"Mg": 1.75, "Zn": 1.28, "Cr": 1.41, "O": -1.65}, "charges_of_unlike_sites_e": {"O1": -1.63, "O2": -1.6, "O3": -1.74, "O4": -1.61}, "mean_basin_volumes_Å3": {"Mg": 4.5, "Zn": 8.6, "Cr": 9.0, "O": 13.5}}, "ground_state": {"method": "r²SCAN+U", "program": "our DFT code", "energy_above_hull_meV_per_atom": 108, "magnetic_order": "antiferromagnetic", "kind_of_order_is_decided_in_this_method": false}, "notes_on_the_results": {"notes": ["The remaining notes are on the crystal's structure and ground state.", "The magnetic order is undecided, since the lowest states are too close to rank with confidence.", "The Cr ions lie on a symmetry axis and, by a rough count from the net moment, may have their d level partly filled, and no run started from a Jahn–Teller distortion that alternates from ion to ion. So r²SCAN+U could have missed a gap that needs such a distortion, or an order of the orbitals or charges.", "The ground state's Fermi level lies about 1.4 eV above a gap of about 0.6 eV, with 2 electrons between them for every 32 atoms.", "The crystal comes out as a metal with its U, which suits insulators: a U favours moments, and an order of charges or orbitals that would open a gap can be missed."]}, "run_times": {"this_property": ["Our DFT code, r²SCAN+U single point with Bader charges (32 atoms, 726 k-points, spin-polarised): 87 s on 16 vCPUs (AMD EPYC)."]}}